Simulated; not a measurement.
{"formula": "CrSi", "space_group": "P2_13", "property": "relaxed structure and ground state", "method": {"name": "r²SCAN", "program": "ABINIT 10.8.3", "in_general": "The crystal is relaxed with density functional theory in ABINIT, a plane-wave PAW code, using r²SCAN, a meta-GGA functional, with spin. DFT starts from a learned potential's guess (PET-MAD or PET-OMat) where that lies near the starting structure, and from the starting structure too where the guess goes far. A few collinear magnetic orders are tried wherever a moment survives, and the relaxation keeps the starting symmetry unless such an order lowers it. All this is at 0 K, for perfectly ordered crystals, without zero-point energy, spin–orbit coupling, a Hubbard U or long-range dispersion forces. ABINIT's PAW files are the JTH set, which was made with PBE.", "caveats": ["In our tests r²SCAN made most magnetic metals' net moments too large, a few by over half. A weak moment can be several times too large, and even a large one may not be real.", "r²SCAN puts the magnetic metals Cr, Fe and Co too low in energy beside many of their compounds, so one that has been made can seem unstable, most of all where that element is among its competing phases. In our tests, the formation energies of CoSb, Co₂P, Zr₂Co, HfCo₂, FeGe, FeSi and Cr₃Si lay about 0.1 to 0.2 eV per atom above measured ones, but those of Pt's alloys with Cr or Fe (CrPt₃, FePt, FePt₃ and Fe₃Pt) lay about as far below."]}, "notes": ["r²SCAN puts the magnetic metals Cr, Fe and Co too low in energy beside many of their compounds, so one that has been made can seem unstable, most of all where that element is among its competing phases. In our tests, the formation energies of CoSb, Co₂P, Zr₂Co, HfCo₂, FeGe, FeSi and Cr₃Si lay about 0.1 to 0.2 eV per atom above measured ones, but those of Pt's alloys with Cr or Fe (CrPt₃, FePt, FePt₃ and Fe₃Pt) lay about as far below.", "In our tests r²SCAN made most magnetic metals' net moments too large, a few by over half. A weak moment can be several times too large, and even a large one may not be real."], "structure": {"cell": {"a": 4.613}, "sites": [["Cr", "4a", 0.1118, 0.1118, 0.1118], ["Si", "4a", 0.404, 0.404, 0.404]], "relaxed_in": "r²SCAN", "starting_structure": "a measured one from the Crystallography Open Database", "before_relaxation": {"space_group": "P2_13", "cell": {"a": 4.62}, "sites": [["Cr", "4a", 0.114, 0.114, 0.114], ["Si", "4a", 0.404, 0.404, 0.404]]}}, "values": {"volume_Å3_per_atom": 12.27, "density_g_per_cm3": 5.42, "formation_energy_eV_per_atom": -0.166, "band_gap_eV": 0.0, "magnetic_order": "antiferromagnetic", "net_spin_moment_μB_per_formula_unit": 0.0, "largest_atomic_spin_moment_μB": 1.82}, "measured": ["Measured at an unlisted temperature: a = 4.620 Å (Arkiv foer Kemi, Mineralogi och Geologi, A 11, 1, 1934; COD 1010034). Cells that old were often given in kX units, and so may be 0.2% too short. The relaxed volume is 0.5% smaller. In the measured cell, the relaxed fractional coordinates put every atom within 0.02 Å of its measured place."], "notes_on_the_results": {"notes": ["Relaxed CrSi: space group P2_13, 8 atoms in the primitive cell, 12.27 Å³ per atom, 5.42 g/cm³", "Neighbours: Cr has 7 Si (1 at 2.33, 3 at 2.43 and 3 at 2.57 Å) and 6 Cr at 2.83 Å. Si has 7 Cr (1 at 2.33, 3 at 2.43 and 3 at 2.57 Å). The shortest Si–Si distance is 2.85 Å.", "Formation energy: −0.166 eV per atom, from antiferromagnetic bcc Cr (space group Im-3m) and Si (space group Fd-3m).", "Magnetism: antiferromagnetic, with no net moment. Spins are opposed in 1/3 of the Cr–Cr pairs at 2.83 Å. The moments within atomic spheres, whose radii are about 0.4 of each atom's shortest bond and so grow with it, are Cr ±1.82 and ±1.14; Si ±0.04 μB.", "This is the lowest state found from 16 collinear starts. On the structure relaxed from parallel spins, rougher runs with fewer k-points give the states these energies in meV per Cr, by the share of Cr–Cr pairs that are opposed: this order (1/3 at 2.81 Å, 1/3 at 4.42 Å and 1/3 at 4.58 Å), −4.3; half at 2.81 Å, half at 4.42 Å and none at 4.58 Å, −3.2; parallel (1.1 μB on Cr), 0; half at 2.81 Å, half at 4.42 Å and all at 4.58 Å, +0.4. With each relaxed and with the full k-points, this state lies 16.1 meV per Cr below parallel spins. The list leaves out further states, from +3.4 up.", "This order strains the crystal by up to 1.3% and shifts atoms by up to 0.05 Å, which is averaged out in the structure above.", "Band gap (r²SCAN): none, so it is a metal. The density of states at the Fermi level, averaged over about 0.1 eV, is 0.51 per eV per atom."]}, "run_times": {"this_calculation": ["ABINIT, r²SCAN single point, 31 runs: from 53 s (8 atoms, 250 k-points, light settings) to 3.4 h (16 atoms, 128 k-points, spin-polarised, light settings) on 16 vCPUs, summing to 17 h.", "The learned potential PET-OMat, finite-difference Hessian to precondition DFT's relaxation, 15 runs: from 7 s (8 atoms) to 16 s (16 atoms) on 4 vCPUs, summing to 3.0 min.", "ABINIT, r²SCAN relaxation, 15 runs (spin-polarised): from 8.7 min (8 atoms, 432 k-points, 2 steps) to 3.2 h (16 atoms, 100 k-points, 4 steps) on 16 vCPUs, summing to 14 h.", "ABINIT, r²SCAN single point, with its SCF unconverged (16 atoms, 128 k-points, spin-polarised, light settings): 5.1 h on 16 vCPUs (AMD EPYC).", "ABINIT, check of an input that wasn't run, unfinished: 2 s on 16 vCPUs (AMD EPYC).", "ABINIT, r²SCAN single point with band energies (16 atoms, 216 k-points, bands at 154 k-points, spin-polarised): 75 min on 16 vCPUs (AMD EPYC).", "Together these used 605 vCPU-hours."]}}